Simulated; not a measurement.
{"formula": "ZnScInTe3", "space_group": "P2_1/m", "property": "band gap", "method": {"name": "HSE06, without phonons or spin–orbit coupling, but for the values that name the coupling", "program": "dft", "known_error": "In our tests on 27 semiconductors to which it gave under 1 eV, HSE06 missed the measured gap by 0.2 eV on average."}, "notes": ["HSE06's band edges were sought on its k-mesh, at points where the ground state's bands lie at or near their edges, and where its own levels pointed to a narrower gap. So a place that symmetry doesn't fix is usually taken from those bands, and is only rough.", "The change that spin–orbit coupling makes to the gap is from HSE06 made self-consistent with it.", "In our tests on 16 gaps under 4 eV, HSE06 with the coupling was 0.2 eV narrower than measured on average, and it can be 1 eV narrower in an ionic crystal.", "Coordinates of k are in the reciprocal axes of the conventional cell."], "caution": "The crystal's structure or ground state is in some doubt; see the notes after the results.", "values": {"band_gap_eV": 0.85, "gap_type": "indirect", "valence_top_at": "near k = (0.37, 0, −0.2)", "conduction_bottom_at": "near k = (0, 0.46, 0)", "least_direct_gap_eV": 1.35, "least_direct_gap_at": "zone-boundary point k = (0, 0, 0.5)", "band_gap_with_spin_orbit_eV": 0.76, "least_direct_gap_with_spin_orbit_eV": 1.27}, "structure": {"cell": {"a": 8.417, "b": 4.192, "c": 10.802, "beta": 109.19}, "sites": [["Zn", "2e", 0.078, 0.25, 0.1101], ["Sc", "2e", 0.6871, 0.25, 0.645], ["In", "2e", 0.2646, 0.25, 0.7858], ["Te", "2e", 0.0665, 0.25, 0.349], ["Te", "2e", 0.5605, 0.25, 0.3622], ["Te", "2e", 0.7551, 0.25, 0.9402]], "relaxed_in": "r²SCAN+rVV10", "starting_structure": "a calculated one from the Open Quantum Materials Database"}, "ground_state": {"method": "r²SCAN+rVV10", "program": "dft", "energy_above_hull_meV_per_atom": 67, "band_gap_eV": 0.53, "band_gap_with_spin_orbit_eV": 0.46, "magnetic_order": "none"}, "notes_on_the_results": {"notes": ["The remaining notes are on the crystal's structure and ground state.", "Started from a learned potential's guess instead, DFT relaxes the crystal into another form, with space group P2_1/m and 30.07 Å³ per atom, which is 10 meV per atom lower, and which the energy above the hull doesn't count."]}, "run_times": {"this_property": ["HSE06 single point with band energies, 2 runs (12 atoms): 9 s (12 k-points, bands at 3 k-points) and 25 s (50 k-points, bands at 8 k-points) on 16 vCPUs (AMD EPYC).", "HSE06+SOC single point with band energies (12 atoms, 12 k-points, bands at 3 k-points): 2.1 min on 32 vCPUs (Intel Xeon).", "Together these used 76 vCPU-minutes."]}}